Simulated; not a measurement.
{"formula": "Tl4Sc3NpSe8", "space_group": "R-3m", "property": "band gap", "method": {"name": "HSE06, without phonons or spin–orbit coupling", "program": "dft", "known_error": "We have no test on such magnets, and in our tests on four magnetic dioxides of actinides HSE06 missed the measured gap by 0.3 eV on average."}, "notes": ["Spin–orbit coupling, which is left out, may narrow this gap.", "In our tests on 202 insulators with thallium, it took 0.15 eV off the gap in the median, and up to 1.0.", "HSE06 with spin–orbit coupling isn't set up here for magnets.", "The remaining notes are on the crystal's structure and ground state.", "A partly filled 5f shell has several states in r²SCAN, and a calculation can end in one that is up to 0.1 eV per atom above the lowest, with another gap and another ranking of the magnetic orders.", "The ground state's moments on neptunium are the spins alone, without the orbital moments that spin–orbit coupling brings. The real moments on neptunium, and their order, may be quite different, or they may vanish.", "r²SCAN puts the filled 5f levels of neptunium too high and the empty ones too low, so the real gap may be much wider than r²SCAN's.", "r²SCAN+rVV10 can choose the wrong magnetic order, or give one to a crystal that really has none."], "caution": "Some of these results are doubtful; see the notes after them.", "structure": {"cell": {"a": 8.037, "c": 22.955}, "sites": [["Tl", "3a", 0, 0, 0], ["Tl", "9e", 0.5, 0, 0], ["Sc", "9d", 0.5, 0, 0.5], ["Np", "3b", 0, 0, 0.5], ["Se", "6c", 0, 0, 0.2315], ["Se", "18h", 0.1585, 0.8415, 0.0998]], "relaxed_in": "r²SCAN+rVV10", "starting_structure": "a calculated one from the Alexandria database"}, "values": {"band_gap_eV": 1.19, "gap_type": null, "least_direct_gap_eV": null, "band_gap_with_spin_orbit_eV": null}, "ground_state": {"method": "r²SCAN+rVV10", "program": "dft", "energy_above_hull_meV_per_atom": 15, "band_gap_eV": 0.78, "magnetic_order": "antiferromagnetic", "kind_of_order_is_decided_in_this_method": false}, "notes_on_the_results": {"notes": ["Whether the gap is direct is left open, since the calculated cell, of 32 atoms, is nearly 8 copies of a smaller one, whose bands it folds together.", "HSE06's state is the lower of two that were found with the d or f orbitals filled differently, by 20 meV per atom.", "The remaining notes are on the crystal's structure and ground state.", "The magnetic order is undecided, since the states that were compared may fill their orbitals differently."]}, "run_times": {"this_property": ["HSE06 single point with band energies, 2 runs (32 atoms, 4 k-points, bands at 2 k-points, spin-polarised): 5.7 to 11 min each on 32 vCPUs (Intel Xeon).", "PBEsol+U single point, 2 runs (32 atoms, 4 k-points, spin-polarised): 38 to 72 s each on 4 vCPUs (Intel Xeon).", "PBEsol+U search for the lowest filling of the orbitals (32 atoms, 4 k-points, spin-polarised, light settings): 2.0 min on 4 vCPUs (Intel Xeon).", "Together these used 9.0 vCPU-hours."]}}